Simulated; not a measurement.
{"about": "The threshold displacement energy is the least kinetic energy that one atom of a crystal has to be given for a defect to be left behind. It decides which ions and electrons damage the crystal in plasma etching, ion implantation and electron microscopy, and it depends strongly on the direction of the kick.", "case": "Si, bonded to 4 O, in SiO2 (α-quartz structure), kicked in one direction (random direction 1, along [0.93 0.07 −1 0.33], 60° from pointing at a bonded neighbour)", "series": ["Displacing Si, bonded to 4 O, in SiO2 (α-quartz structure), as the kick's direction (indexed in hexagonal axes) changes", "Displacing an atom A, bonded to 4 X, in crystals AX2 of the α-quartz structure, with the kick's direction fixed (random direction 1, along [0.93 0.07 −1 0.33], 60° from pointing at a bonded neighbour), as the crystal changes"], "method": "Born–Oppenheimer molecular dynamics in r²SCAN, in VASP (plane waves to 400 eV, the PAW files Si_GW, O_GW_new, the Γ point alone, no spin, and Gaussian smearing of 0.1 eV), in a cell of 180 atoms at the lattice constants of r²SCAN. One atom of the relaxed crystal is given the kick, and our own velocity Verlet integrator moves the atoms on VASP's forces. Friction on the half of the atoms that lie farthest from the kick stands in for the rest of the crystal. A trajectory ends once every atom is back on a site of its own element, though not necessarily its first one, or once the damage has stopped changing. What is left is then relaxed, and counts as damage if an atom is still out of place and the cell lies over 0.5 eV above the perfect one. The kick is raised in strides of 20%, or more while no atom gets far, and the first stride that leaves damage is halved. Where an atom first went over 1.8 bonds and came back, at under two thirds of the threshold, the kicks 9.5% on either side are tried too.", "limits": "The nuclei are classical and start at rest, with no thermal or zero-point motion, which would blur the threshold. The electrons stay in their lowest state without spin, so excited states and doping play no part. The cell as a whole is neutral, though a vacancy and an interstitial in it can take opposite charges. Damage counts as lasting if it's still there at the end, however small the barrier to its healing, so much of it may not survive at room temperature. A stronger kick doesn't always leave more damage, and a narrow window of damage can be missed between the kicks that were tried, or below them.", "tests_of_the_method": "The cell's size, the friction and the rules for ending a trajectory were tested without DFT, on 180 thresholds in eight classical models of Si, diamond, SiC, GaN, CdTe, quartz and MgO, against longer runs in cells of about 4,000 atoms with no friction, and with the damage relaxed in both. Of the thresholds for any damage, 60% were the same and 86% within 20%, but 8% differed by over a factor of 1.5, and those for a vacancy and an interstitial did about as well. In the same models a search in steps of 9.5% found a lower window of damage in a tenth of the cases, a median 30% lower. The PAW files' errors at short range are from two free atoms' energy in r²SCAN, in VASP at 400 eV, less that with all electrons, in PySCF. Of 24 relaxed vacancy–interstitial pairs that were drawn at random (in Al2O3, AlN, GaAs, Ge, MgO, Si3N4, SiC, SiGe, SiO2), and run for 0.5 ps at about 250 K, 24 lasted. ", "lab_check": "In oxides this method missed its check against measurements. It sets r²SCAN's least threshold for a vacancy and an interstitial, over 10 to 16 directions, against one study's least threshold for each atom, as measured by irradiation with electrons: Al in Al2O3, 16.4 against 18 eV (−9%, Radiation Effects 74, 181 (1983)); O in Al2O3, 21.6 against 76 eV (−72%, Radiation Effects 74, 181 (1983)); O in MgO, 19.7 against 49 eV (−60%, J. Chem. Phys. 90, 807 (1989)). Other measurements for O in Al2O3 run from 40 to 90 eV. The median error is 60%, against a pass mark of 25%. Of the 3 pairs whose measured values differ by a factor of 1.5 or more, 3 are in the right order, against a mark of 80%, and the error in their log ratios is 81% of those ratios' size, against a mark of 50%. That is 3 of the 6 atoms that were planned, and the rest were left out for their cost and their little use in chips. Our damage may be among any element and has to last only a picosecond or less, whereas a measurement is put down to one element, and sees only defects that last far longer. The cause of the miss isn't known. These lowest pairs were each run for 0.5 ps at about 280 K and at 890 K. That of O in Al2O3 healed in one of its two runs, but the next lowest, at 23.7 eV, lasted, as did the other two.", "crystal_in_r²SCAN": {"name": "SiO2 (α-quartz structure)", "axes_in_which_directions_are_indexed_Å": {"a": [4.908, 0.0, 0.0], "b": [-2.454, 4.25, 0.0], "c": [0.0, 0.0, 5.402]}, "volume_per_atom_Å³": 12.52, "masses_Da": {"Si": 28.08, "O": 16.0}, "shortest_distance_between_the_supercell's_images_Å": 14.1, "the_struck_atom's_bonds_Å": {"O": [1.62, 1.62, 1.62, 1.62]}, "the_struck_atom's_Bader_charge": 3.23, "mean_Bader_charges": {"Si": 3.23, "O": -1.62}}, "direction": {"name": "random direction 1, along [0.93 0.07 −1 0.33], 60° from pointing at a bonded neighbour", "unit_vector": [0.815, 0.539, 0.213], "atoms_near_its_line": [{"element": "O", "ahead_Å": 0.7, "aside_Å": 1.46}, {"element": "O", "ahead_Å": 0.83, "aside_Å": 1.39}, {"element": "O", "ahead_Å": 3.99, "aside_Å": 1.24}, {"element": "Si", "ahead_Å": 4.8, "aside_Å": 0.84}, {"element": "O", "ahead_Å": 4.99, "aside_Å": 1.19}]}, "threshold_displacement_energy_in_r²SCAN": {"for_any_lasting_damage": {"eV": 41.0, "between_eV": [39.1, 42.8]}, "for_a_vacancy_and_an_interstitial": {"eV": 59.0, "between_eV": [56.3, 61.6]}, "about": "Each is the middle of the two kicks that it lies between. The second needs an empty site: one that is left over when as many sites as possible are each given an atom of their own, within 0.8 of their shortest bond, or 0.65 for an atom of another element that has a nearer site. In this open network, an atom with up to four neighbours also fills its first site while it keeps half of them, and has no bond to its own element. And a left-over site with up to four neighbours counts as empty only if the changes in all the atoms' coordination numbers, taken without sign and with 2 more for each bond between anions, add up to more than its own number of neighbours. Otherwise the network is taken to have only switched bonds. The second is usually sought up to three times the first, or 153 eV. The first also counts switched bonds and swapped atoms, if they cost over 0.5 eV. Either counts damage among any of the crystal's elements, and not only the struck one."}, "kicks_tried_in_r²SCAN": [{"kick_eV": 11.9, "outcome": "no damage: the crystal healed", "farthest_move_of_the_struck_atom_Å": 1.69, "most_kinetic_energy_of_another_atom_eV": 2.7, "fs": 121, "steps": 46, "drift_in_energy_as_percent_of_the_kick": 2.9}, {"kick_eV": 14.3, "outcome": "no damage: the crystal healed", "farthest_move_of_the_struck_atom_Å": 1.94, "most_kinetic_energy_of_another_atom_eV": 2.6, "fs": 128, "steps": 52, "drift_in_energy_as_percent_of_the_kick": 2.9}, {"kick_eV": 17.2, "outcome": "no damage: the crystal healed", "farthest_move_of_the_struck_atom_Å": 2.15, "most_kinetic_energy_of_another_atom_eV": 2.3, "fs": 144, "steps": 62, "drift_in_energy_as_percent_of_the_kick": 2.8}, {"kick_eV": 20.6, "outcome": "no damage: the crystal healed", "farthest_move_of_the_struck_atom_Å": 2.43, "most_kinetic_energy_of_another_atom_eV": 2.3, "fs": 143, "steps": 71, "drift_in_energy_as_percent_of_the_kick": 0.8}, {"kick_eV": 24.8, "outcome": "no damage: the crystal healed", "farthest_move_of_the_struck_atom_Å": 2.81, "most_kinetic_energy_of_another_atom_eV": 1.9, "fs": 141, "steps": 72, "drift_in_energy_as_percent_of_the_kick": 0.8}, {"kick_eV": 29.7, "outcome": "no damage: the crystal healed", "farthest_move_of_the_struck_atom_Å": 3.21, "most_kinetic_energy_of_another_atom_eV": 1.5, "fs": 123, "steps": 71, "drift_in_energy_as_percent_of_the_kick": 0.6}, {"kick_eV": 35.7, "outcome": "no damage: the crystal healed", "farthest_move_of_the_struck_atom_Å": 3.5, "most_kinetic_energy_of_another_atom_eV": 2.3, "fs": 131, "steps": 78, "drift_in_energy_as_percent_of_the_kick": 0.6}, {"kick_eV": 39.1, "outcome": "no damage: the crystal healed", "farthest_move_of_the_struck_atom_Å": 3.61, "most_kinetic_energy_of_another_atom_eV": 3.3, "fs": 312, "steps": 147, "drift_in_energy_as_percent_of_the_kick": 0.6}, {"kick_eV": 42.8, "outcome": "damage with no empty site (atoms between sites or sharing one: 1 O and 2 Si; atoms that are shifted, but keep their neighbours: 2 O)", "farthest_move_of_the_struck_atom_Å": 3.72, "most_kinetic_energy_of_another_atom_eV": 4.5, "stored_energy_eV": 6.27, "fs": 394, "steps": 167, "drift_in_energy_as_percent_of_the_kick": 0.0}, {"kick_eV": 51.4, "outcome": "damage with no empty site (atoms between sites or sharing one: 2 O and 4 Si; atoms that are shifted, but keep their neighbours: 1 O)", "farthest_move_of_the_struck_atom_Å": 4.57, "most_kinetic_energy_of_another_atom_eV": 7.5, "stored_energy_eV": 5.57, "fs": 500, "steps": 217, "drift_in_energy_as_percent_of_the_kick": 0.5}, {"kick_eV": 56.3, "outcome": "damage with no empty site (atoms between sites or sharing one: 3 O and 1 Si; atoms that are shifted, but keep their neighbours: 1 O and 1 Si)", "farthest_move_of_the_struck_atom_Å": 5.03, "most_kinetic_energy_of_another_atom_eV": 9.2, "stored_energy_eV": 4.38, "fs": 901, "steps": 368, "drift_in_energy_as_percent_of_the_kick": 1.6}, {"kick_eV": 61.6, "outcome": "damage (empty sites: 1 O and 2 Si; atoms between sites or sharing one: 5 O and 3 Si; atoms that are shifted, but keep their neighbours: 4 O and 1 Si)", "farthest_move_of_the_struck_atom_Å": 5.4, "most_kinetic_energy_of_another_atom_eV": 11.3, "stored_energy_eV": 20.69, "fs": 410, "steps": 186, "drift_in_energy_as_percent_of_the_kick": 0.5}], "course_of_the_weakest_damaging_kick_in_r²SCAN": {"kick_eV": 42.8, "columns": ["fs", "the struck atom's distance from its site, Å", "its kinetic energy, eV", "the cell's potential energy, eV"], "rows": [[3.28, 0.55, 38.54, 4.18], [5.3, 0.87, 35.49, 6.76], [7.4, 1.2, 33.56, 8.19], [11.07, 1.74, 29.85, 11.65], [16.59, 2.48, 23.29, 17.55], [24.84, 3.38, 9.78, 29.25], [36.88, 3.71, 1.76, 28.92], [54.98, 3.44, 0.88, 31.9], [83.83, 2.93, 1.41, 27.31], [122.75, 2.06, 1.28, 21.61], [184.8, 1.56, 0.31, 20.82], [276.85, 1.5, 0.34, 17.93]], "highest_potential_energy": {"eV": 33.3, "as_percent_of_the_kick": 78, "fs": 66.9, "the_struck_atom's_distance_from_its_site_Å": 3.3}, "most_kinetic_energy_of_another_atom": {"element": "Si", "eV": 4.51, "fs": 31.2}, "closest_approaches_Å": {"O–O": 2.05, "O–Si": 1.35, "Si–Si": 1.66}, "error_of_the_PAW_files_for_two_free_atoms_that_close_as_percent_of_the_kick": {"O–Si": 0.2, "Si–Si": 0.0}}, "what_it_leaves_in_r²SCAN": {"kick_eV": 42.8, "the_struck_atom_ends": "between sites, 1.6 Å from its start", "empty_sites": [], "atoms_out_of_place": 5, "those_atoms": [{"atom": "the struck Si (number 0)", "moved_Å": 1.62, "nearest_site": "O", "from_that_site_Å": 1.45, "neighbours_Å": [["O", 1.57], ["O", 1.62], ["O", 1.63], ["O", 1.68]]}, {"atom": "another O (number 7)", "moved_Å": 1.56, "nearest_site": "O", "from_that_site_Å": 1.56, "neighbours_Å": [["Si", 1.61], ["Si", 1.63]], "note": "It keeps the neighbours that it started with."}, {"atom": "another Si (number 164)", "moved_Å": 1.39, "nearest_site": "Si", "from_that_site_Å": 1.39, "neighbours_Å": [["O", 1.58], ["O", 1.59], ["O", 1.59], ["O", 1.83]]}, {"atom": "another O (number 125)", "moved_Å": 0.92, "nearest_site": "O", "from_that_site_Å": 0.92, "neighbours_Å": [["Si", 1.61], ["Si", 1.63]], "note": "It keeps the neighbours that it started with."}, {"atom": "another O (number 160)", "moved_Å": 0.91, "nearest_site": "O", "from_that_site_Å": 0.91, "neighbours_Å": [["Si", 1.65], ["Si", 1.68]]}], "atoms_that_took_a_like_atom's_site": 0, "stored_energy_eV": 6.27, "stored_as_percent_of_the_kick": 15}, "what_the_weakest_kick_that_empties_a_site_leaves_in_r²SCAN": {"kick_eV": 61.6, "the_struck_atom_ends": "between sites, 5.4 Å from its start", "empty_sites": [{"element": "Si", "from_the_struck_atom's_site_Å": 0.0}, {"element": "O", "from_the_struck_atom's_site_Å": 1.62}, {"element": "Si", "from_the_struck_atom's_site_Å": 4.87}], "atoms_out_of_place": 13, "the_six_that_moved_most": [{"atom": "the struck Si (number 0)", "moved_Å": 5.37, "nearest_site": "O", "from_that_site_Å": 1.87, "from_the_nearest_empty_site_or_its_periodic_image_Å": 2.36, "neighbours_Å": [["O", 1.61], ["O", 1.62], ["O", 1.64], ["O", 1.7], ["Si", 2.74]]}, {"atom": "another O (number 49)", "moved_Å": 2.56, "nearest_site": "O", "from_that_site_Å": 1.65, "from_the_nearest_empty_site_or_its_periodic_image_Å": 5.53, "neighbours_Å": [["Si", 1.57], ["Si", 1.73]]}, {"atom": "another Si (number 164)", "moved_Å": 1.37, "nearest_site": "O", "from_that_site_Å": 1.1, "from_the_nearest_empty_site_or_its_periodic_image_Å": 1.37, "neighbours_Å": [["O", 1.61], ["O", 2.03]]}, {"atom": "another Si (number 38)", "moved_Å": 1.36, "nearest_site": "Si", "from_that_site_Å": 1.36, "from_the_nearest_empty_site_or_its_periodic_image_Å": 3.2, "neighbours_Å": [["O", 1.59], ["O", 1.62], ["O", 1.64], ["O", 1.64]]}, {"atom": "another O (number 7)", "moved_Å": 1.35, "nearest_site": "O", "from_that_site_Å": 1.35, "from_the_nearest_empty_site_or_its_periodic_image_Å": 1.35, "neighbours_Å": [["O", 1.45], ["Si", 1.67]]}, {"atom": "another O (number 157)", "moved_Å": 1.32, "nearest_site": "O", "from_that_site_Å": 1.32, "from_the_nearest_empty_site_or_its_periodic_image_Å": 3.68, "neighbours_Å": [["Si", 1.64], ["Si", 1.67]]}], "atoms_that_took_a_like_atom's_site": 1, "stored_energy_eV": 20.69, "stored_as_percent_of_the_kick": 34}, "energies_by_method": {"about": "Single points in VASP, without spin, on the r²SCAN structures from the kick of 42.8 eV, each less the perfect cell's energy in the same method. They show how far the methods agree on the energies behind the threshold, and aren't thresholds themselves.", "potential_energy_of_its_highest_frame": {"r²SCAN": {"eV": 33.3}, "PBEsol": {"eV": 30.38, "percent_over_r²SCAN": -8.8}, "RPBE": {"eV": 29.97, "percent_over_r²SCAN": -10.0}, "HSE06": {"eV": 34.38, "percent_over_r²SCAN": 3.2}, "with_other_settings": {"r²SCAN on four k-points": {"eV": 33.29, "percent_over_r²SCAN": 0.0}}, "the_methods_agree_on_its_sign": true}, "energy_stored_in_the_relaxed_damage": {"r²SCAN": {"eV": 6.27}, "PBEsol": {"eV": 6.19, "percent_over_r²SCAN": -1.4}, "RPBE": {"eV": 6.48, "percent_over_r²SCAN": 3.3}, "HSE06": {"eV": 6.75, "percent_over_r²SCAN": 7.6}, "with_other_settings": {"r²SCAN on four k-points": {"eV": 6.27, "percent_over_r²SCAN": 0.0}}, "the_methods_agree_on_its_sign": true}, "spin": "In r²SCAN, a start from parallel moments on the atoms around the damage finds no lower state with spin."}, "projectiles_from_r²SCAN's_threshold_for_any_damage": {"about": "The least energy with which each could hand a free atom of this element 41.0 eV, in one head-on collision. These aren't a real ion's thresholds: it loses energy on its way in and pushes on several atoms at once, but in a compound can hand on more by way of another element's atom.", "ions_eV": {"H": 306.0, "He": 93.9, "B": 51.1, "F": 42.6, "Ar": 42.3, "As": 51.7, "Xe": 70.6}, "electron_keV": 382.0}, "doubts": ["Some of these results are doubtful; see the notes after them."], "structures": {"about": "Lengths are in Å, positions are Cartesian, and atoms are counted from 0.", "primitive_cell": {"symbols": ["Si", "Si", "Si", "O", "O", "O", "O", "O", "O"], "cell": [[4.9076, 0.0, 0.0], [-2.4538, 4.2501, 0.0], [0.0, 0.0, 5.4025]], "positions": [[2.2936, 0.0, 3.6016], [3.7608, 1.9863, 1.8008], [1.307, 2.2638, 0.0], [-1.0976, 3.095, 2.9776], [0.3223, 1.752, 1.1768], [0.7753, 3.6532, 4.7784], [3.2291, 0.5969, 2.4248], [1.3562, 1.1551, 4.2256], [2.7761, 2.4981, 0.624]]}, "struck_atom_of_the_primitive_cell": 0, "supercell_in_primitive_vectors": [[-1, -3, 1], [3, 1, -1], [0, 2, 2]], "struck_atom_of_the_supercell": {"number": 0, "starts_at": [7.2, -8.5, 9.005]}, "supercell_after_the_kick_of_42.8_eV": {"symbols": ["Si", "Si", "Si", "O", "O", "O", "O", "O", "O", "Si", "Si", "Si", "O", "O", "O", "O", "O", "O", "Si", "Si", "Si", "O", "O", "O", "O", "O", "O", "Si", "Si", "Si", "O", "O", "O", "O", "O", "O", "Si", "Si", "Si", "O", "O", "O", "O", "O", "O", "Si", "Si", "Si", "O", "O", "O", "O", "O", "O", "Si", "Si", "Si", "O", "O", "O", "O", "O", "O", "Si", "Si", "Si", "O", "O", "O", "O", "O", "O", "Si", "Si", "Si", "O", "O", "O", "O", "O", "O", "Si", "Si", "Si", "O", "O", "O", "O", "O", "O", "Si", "Si", "Si", "O", "O", "O", "O", "O", "O", "Si", "Si", "Si", "O", "O", "O", "O", "O", "O", "Si", "Si", "Si", "O", "O", "O", "O", "O", "O", "Si", "Si", "Si", "O", "O", "O", "O", "O", "O", "Si", "Si", "Si", "O", "O", "O", "O", "O", "O", "Si", "Si", "Si", "O", "O", "O", "O", "O", "O", "Si", "Si", "Si", "O", "O", "O", "O", "O", "O", "Si", "Si", "Si", "O", "O", "O", "O", "O", "O", "Si", "Si", "Si", "O", "O", "O", "O", "O", "O", "Si", "Si", "Si", "O", "O", "O", "O", "O", "O"], "cell": [[2.4538, -12.7503, 5.4025], [12.269, 4.2501, -5.4025], [-4.9076, 8.5002, 10.8049]], "positions": [[8.69, -8.01, 9.39], [8.76, -6.37, 7.15], [6.24, -6.23, 5.44], [3.9, -5.44, 8.43], [5.31, -6.77, 6.64], [5.96, -4.98, 10.06], [8.35, -7.77, 7.83], [7.67, -7.07, 10.23], [7.74, -5.95, 5.98], [4.9, -4.32, 9.02], [6.26, -2.28, 7.19], [3.78, -1.96, 5.4], [1.41, -1.21, 8.48], [2.76, -2.47, 6.56], [3.36, -0.62, 10.14], [5.76, -3.69, 7.8], [4.0, -3.19, 9.75], [5.26, -1.78, 6.02], [4.64, -4.3, 14.42], [6.19, -2.23, 12.71], [3.79, -2.0, 10.83], [1.24, -1.07, 13.72], [2.66, -2.44, 11.89], [3.1, -0.73, 15.6], [5.63, -3.57, 13.38], [3.55, -3.27, 15.06], [5.19, -1.69, 11.57], [2.26, -0.07, 3.59], [3.59, 2.0, 1.96], [1.33, 2.29, -0.03], [-1.17, 3.14, 2.9], [0.28, 1.8, 1.11], [0.57, 3.48, 4.86], [2.99, 0.44, 2.25], [1.2, 0.94, 4.28], [2.78, 2.51, 0.6], [2.34, -0.02, 9.04], [3.69, 1.96, 7.16], [1.16, 2.09, 5.43], [-1.05, 3.11, 8.4], [0.21, 1.53, 6.66], [0.92, 3.67, 10.07], [3.23, 0.57, 7.84], [1.4, 1.1, 9.71], [2.61, 2.4, 6.07], [2.24, -0.03, 14.44], [3.76, 1.93, 12.65], [1.29, 2.28, 10.81], [-1.08, 2.98, 14.0], [0.16, 1.85, 11.88], [0.81, 3.7, 15.67], [3.24, 0.55, 13.31], [1.35, 1.19, 15.04], [2.7, 2.5, 11.57], [-0.04, 4.26, 8.91], [1.43, 6.14, 7.01], [-1.11, 6.52, 5.37], [-3.55, 7.39, 8.33], [-2.01, 6.01, 6.62], [-1.62, 7.92, 10.06], [0.87, 4.78, 7.68], [-0.94, 5.44, 9.54], [0.41, 6.71, 5.88], [-0.15, 4.21, 14.48], [1.29, 6.08, 12.59], [-1.1, 6.54, 10.71], [-3.48, 7.07, 13.9], [-2.2, 5.96, 11.78], [-1.64, 7.93, 15.57], [0.68, 4.68, 13.16], [-1.08, 5.41, 15.02], [0.3, 6.74, 11.49], [9.73, -4.24, 3.55], [11.08, -2.18, 1.77], [8.59, -2.03, -0.01], [6.37, -1.44, 3.04], [7.63, -2.7, 1.11], [8.33, -0.66, 4.7], [10.6, -3.61, 2.34], [8.73, -3.18, 4.22], [10.02, -1.7, 0.65], [9.65, -4.09, 9.02], [11.22, -2.26, 7.2], [8.76, -2.05, 5.38], [6.27, -1.18, 8.39], [7.74, -2.46, 6.58], [8.0, -0.52, 10.32], [10.71, -3.61, 7.92], [8.67, -2.93, 9.6], [10.25, -1.88, 5.97], [7.26, -0.2, 3.57], [8.59, 1.8, 1.65], [6.01, 2.1, 0.05], [3.44, 2.87, 3.22], [5.1, 1.69, 1.3], [5.91, 3.28, 4.46], [8.08, 0.42, 2.32], [6.24, 0.78, 4.31], [7.55, 2.3, 0.52], [7.17, 0.0, 9.03], [8.67, 1.91, 7.23], [6.21, 2.0, 5.34], [3.78, 3.1, 8.33], [5.14, 1.74, 6.51], [5.59, 3.64, 10.22], [8.23, 0.52, 7.93], [6.21, 1.19, 9.54], [7.66, 2.26, 6.04], [7.26, 0.06, 14.43], [8.65, 2.0, 12.57], [6.15, 2.23, 10.78], [3.94, 3.04, 13.81], [5.17, 1.64, 11.92], [5.86, 3.78, 15.5], [8.21, 0.59, 13.23], [6.32, 1.24, 15.0], [7.6, 2.47, 11.42], [4.7, 4.22, 9.0], [6.1, 6.39, 7.57], [4.1, 6.59, 5.57], [1.49, 7.25, 8.2], [2.85, 5.82, 6.29], [3.06, 7.85, 10.24], [5.71, 4.87, 7.89], [3.79, 5.43, 9.56], [4.99, 7.23, 6.76], [14.54, -4.3, 3.63], [16.12, -2.35, 1.89], [13.68, -1.97, 0.01], [11.13, -1.1, 2.98], [12.53, -2.31, 1.08], [13.0, -0.59, 4.82], [15.58, -3.71, 2.55], [13.6, -3.09, 4.18], [15.12, -1.88, 0.7], [12.09, 0.03, 3.62], [13.59, 1.98, 1.86], [11.15, 2.31, 0.01], [8.67, 2.9, 2.82], [10.05, 1.6, 0.96], [10.23, 3.67, 4.8], [13.08, 0.57, 2.45], [11.17, 1.24, 4.18], [12.52, 2.56, 0.79], [12.11, 0.05, 8.94], [13.46, 2.1, 7.11], [11.0, 2.35, 5.36], [8.67, 3.09, 8.35], [10.14, 1.71, 6.59], [10.62, 3.66, 10.07], [12.96, 0.69, 7.72], [11.15, 1.14, 9.62], [12.47, 2.68, 5.97], [9.23, 4.19, 3.6], [11.04, 6.21, 1.87], [8.77, 6.63, -0.06], [6.32, 7.5, 2.94], [7.77, 6.21, 1.12], [8.05, 8.18, 4.93], [10.18, 5.04, 2.58], [7.9, 5.0, 4.15], [10.23, 6.8, 0.59], [9.62, 4.24, 8.95], [11.06, 6.31, 7.27], [8.48, 7.55, 6.31], [6.36, 7.3, 8.89], [7.54, 6.37, 6.81], [8.5, 8.02, 10.15], [10.46, 4.88, 7.71], [8.73, 5.42, 9.63], [10.01, 7.11, 6.29], [7.38, 8.51, 9.13], [8.69, 10.5, 7.13], [6.12, 10.83, 5.46], [3.87, 11.63, 8.46], [5.18, 10.21, 6.62], [5.7, 12.22, 10.25], [8.18, 8.85, 7.57], [6.58, 9.83, 9.54], [7.59, 11.05, 6.13]]}}, "notes_on_the_results": {"doubts": ["At 51.4 eV a site of Si is left over, but counts as switched bonds since nearly every atom keeps its usual number of neighbours, so the threshold for a vacancy may rest on our rule for an empty site.", "At 61.6 eV one of the 3 sites that count as empty has its own atom only 0.83 bonds away, so there may be one vacancy fewer."]}, "run_times": ["r²SCAN relaxation of the crystal's own cell in VASP (9 atoms): 445 s on 16 vCPUs (AMD EPYC).", "r²SCAN relaxation in VASP (180 atoms): 1,150 s on 32 vCPUs (AMD EPYC).", "a leg of a r²SCAN trajectory in VASP, 67 runs (180 atoms): 354 to 11,255 s each on 32 vCPUs (AMD EPYC, Intel Xeon).", "r²SCAN relaxation after a trajectory, in VASP, 4 runs (180 atoms): 983 to 3,483 s each on 32 vCPUs (AMD EPYC, Intel Xeon).", "single points in VASP (r²SCAN, PBEsol, RPBE), 3 runs (180 atoms): 266 to 493 s each on 32 vCPUs (AMD EPYC, Intel Xeon).", "single point in VASP (r²SCAN), 4 runs (180 atoms): 347 to 905 s each on 32 vCPUs (AMD EPYC, Intel Xeon).", "single points in VASP (r²SCAN, HSE06), 3 runs (180 atoms): 1,390 to 1,849 s each on 32 vCPUs (AMD EPYC, Intel Xeon).", "r²SCAN single point in VASP, with Bader's charges by critic2 (180 atoms): 228 s on 32 vCPUs (Intel Xeon)."]}